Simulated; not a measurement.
{"material": "amorphous Ta₀.₇Zr₀.₃O₂.₃₅ on Si", "family": "amorphous insulators on silicon, germanium and other cubic channels", "design": {"channel": "Si", "host": "Ta", "guest": "Zr", "share": 0.3, "nitrogen": 0}, "what": "one periodic stack of amorphous Ta₀.₇Zr₀.₃O₂.₃₅ and Si(001), with two interfaces", "formula": "Ta24Zr10O96Si88", "method": "A stack is periodic, with two abrupt interfaces on Si(001), and has no native oxide, interlayer, hydrogen or fixed charge. The insulator has just enough extra anions to take the electrons of the faces' cut bonds. The insulator was melted and quenched between the faces by the learned potential PET-MAD, with every mass set to 25 u, under restraints that keep the channel whole, its back bonds free of anions, the anions apart and the film unpolarised. Then r²SCAN relaxed it for up to about eight steps at one k-point, with the channel's inner planes held, and lined up the two sides by the potentials at their atoms. The insulator's edges are medians over 6 cells of the glass alone, which PET-MAD quenched and r²SCAN relaxed. They are from PBE0 with 1/ε∞ of exact exchange, in one snapshot of PET-MAD's zero-point and 300 K vibrations. The channel's edges are HSE06's at r²SCAN's lattice, with the valence edge raised as spin–orbit coupling raises r²SCAN's. The code is our DFT code, but for the channel's lattice and spin–orbit shift and the glass's ε∞, which are VASP's.", "check_against_measurements": {"summary": "This method failed its check, against internal photoemission from one group on 12 channels and photoemission from seven groups on silicon. Between channels, a change in the insulator's conduction edge over the channel's valence edge was 0.68 eV off (root mean square), where 0.5 was allowed and predicting no change gives 0.70. A change of insulator was 0.69 eV off for electrons, against 0.64, and 0.87 for holes, against 0.92. Without silica, both were about twice as far off as predicting no change. Against internal photoemission, the conduction edges of insulators other than silica lay 0.5 eV too low on silicon, on average, and 0.5 eV too high on germanium. Barriers for holes were 0.7 eV too high on average, and Al₂O₃'s and HfO₂'s on silicon 0.9 to 2.3 eV too high. Nine of the alloy channels weren't compared, SiGe among them. The channel's gap, which the barrier for electrons subtracts, is unchecked, as are the density, the permittivity and the bonds.", "properties": {}}, "caveats": ["The potential feels no long-range field, and it sets where the ions near the interface end up, and so the interface's dipole. Melting eight pairs again in r²SCAN moved their mean barriers by up to 0.7 eV, and the standard errors leave that out.", "A stack has a gap if r²SCAN gives it over 0.3 eV at its one k-point. The others are averaged in, and the mean is unsound if they are the majority.", "By our own rule, a cell is partly crystallised if its cations' strongest Bragg peak is over half a perfect crystal's. Glassy ones have 0.15 to 0.4 of it, and some lie between.", "The hybrid's gaps of these glasses can miss those of real films by about 2 eV either way. Silica's is 9.9 eV against a measured 8.9 (Afanas'ev and Stesmans, 2000)."], "against_photoemission": "This very pair wasn't compared. In the check's Ta₂O₅ on Si, the barrier for holes is 0.53 eV above one group's measured value. This design may miss by another amount.", "this_stack": {"electron_barrier_ev": 0.558, "hole_barrier_ev": 3.869, "r2scan_gap_at_one_k_point_ev": 0.58}, "mean_of_all_stacks": {"electron_barrier_ev": 0.615, "hole_barrier_ev": 3.812, "percent_with_a_gap": 100.0}, "partly_crystallised": false, "strongest_bragg_peak_of_the_cations": 0.405, "mean_atom_of_the_channel_faces": {"bonds_to_insulator_anions": 2.062, "bonds_to_insulator_cations": 0.0, "bonds_along_the_face": 0.0, "share_with_under_four_bonds": 0.0}, "largest_force_left_ev_angstrom": 0.068, "quench_ps": 13.8, "structure_from_learned_potential": {"lattice_angstrom": [[10.88, 0.0, 0.0], [0.0, 10.88, 0.0], [0.0, 0.0, 31.12]], "sites_fractional": [["Si", 0.9733, 0.9789, 0.4396], ["Si", 0.2615, 0.2742, 0.4369], ["Si", 0.0103, 0.5156, 0.4338], ["Si", 0.2123, 0.7204, 0.4387], ["Si", 0.5108, 0.0118, 0.4365], ["Si", 0.7149, 0.2217, 0.4404], ["Si", 0.4771, 0.4722, 0.4363], ["Si", 0.767, 0.7711, 0.4374], ["Si", 0.1235, 0.3775, 0.3915], ["Si", 0.3675, 0.1237, 0.395], ["Si", 0.1163, 0.8716, 0.3951], ["Si", 0.3689, 0.6227, 0.3961], ["Si", 0.6202, 0.3671, 0.3935], ["Si", 0.8671, 0.1227, 0.3961], ["Si", 0.6239, 0.8751, 0.3932], ["Si", 0.8707, 0.6283, 0.3925], ["Si", 0.9951, 0.2471, 0.3512], ["Si", 0.2462, 0.996, 0.3513], ["Si", 0.9978, 0.749, 0.3489], ["Si", 0.2499, 0.5011, 0.349], ["Si", 0.495, 0.2453, 0.3495], ["Si", 0.7488, 0.9997, 0.3495], ["Si", 0.4963, 0.748, 0.3514], ["Si", 0.7469, 0.4965, 0.3508], ["Si", 0.125, 0.125, 0.3059], ["Si", 0.375, 0.375, 0.3059], ["Si", 0.125, 0.625, 0.3059], ["Si", 0.375, 0.875, 0.3059], ["Si", 0.625, 0.125, 0.3059], ["Si", 0.875, 0.375, 0.3059], ["Si", 0.625, 0.625, 0.3059], ["Si", 0.875, 0.875, 0.3059], ["Si", 0.0, 0.0, 0.2622], ["Si", 0.25, 0.25, 0.2622], ["Si", 0.0, 0.5, 0.2622], ["Si", 0.25, 0.75, 0.2622], ["Si", 0.5, 0.0, 0.2622], ["Si", 0.75, 0.25, 0.2622], ["Si", 0.5, 0.5, 0.2622], ["Si", 0.75, 0.75, 0.2622], ["Si", 0.125, 0.375, 0.2185], ["Si", 0.375, 0.125, 0.2185], ["Si", 0.125, 0.875, 0.2185], ["Si", 0.375, 0.625, 0.2185], ["Si", 0.625, 0.375, 0.2185], ["Si", 0.875, 0.125, 0.2185], ["Si", 0.625, 0.875, 0.2185], ["Si", 0.875, 0.625, 0.2185], ["Si", 0.0, 0.25, 0.1748], ["Si", 0.25, 0.0, 0.1748], ["Si", 0.0, 0.75, 0.1748], ["Si", 0.25, 0.5, 0.1748], ["Si", 0.5, 0.25, 0.1748], ["Si", 0.75, 0.0, 0.1748], ["Si", 0.5, 0.75, 0.1748], ["Si", 0.75, 0.5, 0.1748], ["Si", 0.125, 0.125, 0.1311], ["Si", 0.375, 0.375, 0.1311], ["Si", 0.125, 0.625, 0.1311], ["Si", 0.375, 0.875, 0.1311], ["Si", 0.625, 0.125, 0.1311], ["Si", 0.875, 0.375, 0.1311], ["Si", 0.625, 0.625, 0.1311], ["Si", 0.875, 0.875, 0.1311], ["Si", 0.0002, 0.0065, 0.0848], ["Si", 0.2478, 0.2479, 0.0862], ["Si", 0.9989, 0.4981, 0.0839], ["Si", 0.244, 0.7489, 0.0876], ["Si", 0.4998, 0.0046, 0.0898], ["Si", 0.748, 0.2569, 0.0854], ["Si", 0.496, 0.5011, 0.088], ["Si", 0.7535, 0.7483, 0.0891], ["Si", 0.1148, 0.3593, 0.041], ["Si", 0.3818, 0.1231, 0.0433], ["Si", 0.1282, 0.876, 0.0418], ["Si", 0.3591, 0.6142, 0.0448], ["Si", 0.6244, 0.3892, 0.0418], ["Si", 0.8736, 0.1372, 0.0402], ["Si", 0.6291, 0.8814, 0.0502], ["Si", 0.8676, 0.6287, 0.0406], ["Si", 0.9513, 0.2576, 0.979], ["Si", 0.2988, 0.9593, 0.0034], ["Si", 0.9691, 0.7819, 0.001], ["Si", 0.2627, 0.4594, 0.9978], ["Si", 0.4869, 0.2721, 0.0014], ["Si", 0.7569, 0.9878, 0.0012], ["Si", 0.4953, 0.7527, 0.0148], ["Si", 0.7, 0.555, 0.9964], ["O", 0.0111, 0.7674, 0.8398], ["O", 0.3261, 0.6322, 0.6418], ["O", 0.7225, 0.298, 0.7079], ["O", 0.7068, 0.7127, 0.4798], ["O", 0.7743, 0.7832, 0.6979], ["O", 0.9621, 0.2347, 0.5468], ["Ta", 0.6807, 0.4304, 0.6072], ["O", 0.568, 0.826, 0.6521], ["O", 0.6637, 0.5406, 0.739], ["O", 0.5304, 0.6189, 0.9007], ["Ta", 0.2527, 0.4779, 0.8174], ["O", 0.748, 0.0643, 0.7625], ["O", 0.1084, 0.6149, 0.4592], ["O", 0.0441, 0.6976, 0.5905], ["O", 0.8128, 0.099, 0.8894], ["O", 0.0059, 0.7315, 0.9531], ["O", 0.258, 0.009, 0.5326], ["O", 0.2544, 0.0059, 0.9557], ["O", 0.7272, 0.5215, 0.9461], ["Ta", 0.9511, 0.8156, 0.6888], ["O", 0.9419, 0.4493, 0.4727], ["O", 0.0502, 0.1551, 0.8219], ["O", 0.4806, 0.9393, 0.5695], ["O", 0.6534, 0.5773, 0.6482], ["Zr", 0.9906, 0.1363, 0.8854], ["O", 0.1811, 0.2271, 0.6866], ["O", 0.5948, 0.6639, 0.989], ["Ta", 0.6774, 0.5362, 0.8869], ["O", 0.8071, 0.2583, 0.9582], ["Ta", 0.671, 0.9508, 0.8947], ["O", 0.843, 0.4496, 0.6278], ["Ta", 0.7763, 0.4049, 0.7527], ["O", 0.8918, 0.5305, 0.7742], ["O", 0.521, 0.9939, 0.7873], ["Zr", 0.1115, 0.3735, 0.7133], ["O", 0.2141, 0.1021, 0.8764], ["O", 0.2208, 0.0139, 0.633], ["O", 0.935, 0.882, 0.6351], ["O", 0.1368, 0.8002, 0.6683], ["O", 0.4057, 0.8563, 0.9912], ["Ta", 0.623, 0.6958, 0.6887], ["O", 0.2692, 0.0527, 0.7875], ["O", 0.2014, 0.3629, 0.8617], ["O", 0.686, 0.0236, 0.9543], ["O", 0.4622, 0.6464, 0.7142], ["O", 0.3134, 0.8229, 0.7457], ["Zr", 0.6058, 0.6294, 0.5246], ["O", 0.5222, 0.505, 0.5816], ["Ta", 0.2167, 0.1937, 0.8197], ["Ta", 0.6208, 0.8968, 0.5986], ["Ta", 0.7122, 0.9009, 0.7774], ["O", 0.3378, 0.361, 0.6322], ["O", 0.2021, 0.5312, 0.7206], ["Ta", 0.3689, 0.9101, 0.7916], ["O", 0.8734, 0.8701, 0.4519], ["O", 0.0106, 0.0265, 0.5752], ["O", 0.2811, 0.7789, 0.9179], ["O", 0.1979, 0.3322, 0.7781], ["Ta", 0.0815, 0.4308, 0.9114], ["O", 0.4473, 0.9369, 0.4763], ["Ta", 0.3615, 0.8715, 0.5258], ["Ta", 0.5324, 0.6162, 0.7781], ["Zr", 0.1259, 0.1344, 0.528], ["Ta", 0.9789, 0.6771, 0.7878], ["O", 0.8046, 0.8419, 0.9069], ["O", 0.6987, 0.904, 0.8355], ["O", 0.2029, 0.2156, 0.5829], ["Ta", 0.2139, 0.9416, 0.9022], ["O", 0.4548, 0.7463, 0.8161], ["O", 0.7621, 0.2803, 0.4846], ["O", 0.3707, 0.3721, 0.4479], ["Ta", 0.8741, 0.1357, 0.5907], ["Zr", 0.5562, 0.1839, 0.803], ["Zr", 0.2611, 0.6894, 0.7008], ["O", 0.6886, 0.0786, 0.6776], ["Ta", 0.2674, 0.1782, 0.6362], ["O", 0.5954, 0.1104, 0.8727], ["O", 0.6983, 0.3177, 0.7948], ["O", 0.2554, 0.5229, 0.5571], ["O", 0.4511, 0.7203, 0.5329], ["O", 0.5849, 0.3285, 0.6422], ["O", 0.229, 0.7937, 0.565], ["O", 0.3029, 0.8816, 0.8489], ["O", 0.378, 0.3673, 0.9889], ["O", 0.034, 0.5784, 0.8915], ["O", 0.9449, 0.6425, 0.6675], ["O", 0.7564, 0.2787, 0.5805], ["Ta", 0.9863, 0.5427, 0.6208], ["O", 0.9124, 0.1695, 0.6467], ["O", 0.0006, 0.5036, 0.556], ["O", 0.0578, 0.7379, 0.7403], ["O", 0.5113, 0.2097, 0.7403], ["O", 0.2149, 0.4835, 0.9488], ["O", 0.6121, 0.1148, 0.4525], ["O", 0.6732, 0.3588, 0.8841], ["O", 0.4003, 0.2414, 0.8236], ["O", 0.0301, 0.0365, 0.4822], ["O", 0.0912, 0.4406, 0.6502], ["O", 0.123, 0.574, 0.8033], ["O", 0.7401, 0.0218, 0.5879], ["O", 0.9366, 0.3131, 0.7333], ["Ta", 0.9447, 0.7427, 0.8956], ["O", 0.2447, 0.767, 0.4873], ["Zr", 0.11, 0.8844, 0.6079], ["O", 0.7334, 0.5012, 0.5502], ["O", 0.8664, 0.8888, 0.9913], ["O", 0.624, 0.5575, 0.8246], ["O", 0.5365, 0.5177, 0.4805], ["O", 0.9431, 0.9788, 0.7151], ["Ta", 0.3605, 0.5049, 0.6046], ["Ta", 0.5702, 0.1995, 0.6838], ["Ta", 0.4052, 0.7282, 0.8793], ["O", 0.1975, 0.2371, 0.4813], ["O", 0.6773, 0.7649, 0.571], ["O", 0.549, 0.2335, 0.955], ["O", 0.435, 0.135, 0.6528], ["O", 0.0452, 0.9256, 0.8989], ["O", 0.9743, 0.3171, 0.8832], ["O", 0.9899, 0.3991, 0.9631], ["Ta", 0.6856, 0.2154, 0.9183], ["O", 0.5252, 0.8618, 0.8973], ["O", 0.0302, 0.1642, 0.9488], ["O", 0.8479, 0.7962, 0.7785], ["O", 0.6027, 0.778, 0.7536], ["Zr", 0.137, 0.6437, 0.5372], ["Zr", 0.8643, 0.3824, 0.5254], ["Zr", 0.8522, 0.1347, 0.7087], ["O", 0.3989, 0.5074, 0.784], ["O", 0.3149, 0.5886, 0.8599], ["O", 0.8158, 0.6293, 0.8737]]}, "structure_after_r2scan": {"lattice_angstrom": [[10.88, 0.0, 0.0], [0.0, 10.88, 0.0], [0.0, 0.0, 31.12]], "sites_fractional": [["Si", 0.9793, 0.9791, 0.438], ["Si", 0.2706, 0.2733, 0.4366], ["Si", 0.0169, 0.5172, 0.432], ["Si", 0.2182, 0.7218, 0.4371], ["Si", 0.513, 0.0168, 0.4365], ["Si", 0.7185, 0.2217, 0.4397], ["Si", 0.4813, 0.4724, 0.4357], ["Si", 0.775, 0.7735, 0.4361], ["Si", 0.1278, 0.3746, 0.3921], ["Si", 0.3724, 0.1254, 0.394], ["Si", 0.1208, 0.8722, 0.3944], ["Si", 0.3737, 0.6232, 0.396], ["Si", 0.6238, 0.3677, 0.3936], ["Si", 0.8703, 0.1234, 0.3963], ["Si", 0.6252, 0.8757, 0.3946], ["Si", 0.8749, 0.6289, 0.392], ["Si", 0.9967, 0.2478, 0.3509], ["Si", 0.2488, 0.9978, 0.3506], ["Si", 0.0002, 0.7503, 0.3482], ["Si", 0.2513, 0.5013, 0.3491], ["Si", 0.4981, 0.2475, 0.3489], ["Si", 0.7495, 0.0004, 0.3498], ["Si", 0.4987, 0.7498, 0.3512], ["Si", 0.7487, 0.4975, 0.3504], ["Si", 0.125, 0.125, 0.3059], ["Si", 0.375, 0.375, 0.3059], ["Si", 0.125, 0.625, 0.3059], ["Si", 0.375, 0.875, 0.3059], ["Si", 0.625, 0.125, 0.3059], ["Si", 0.875, 0.375, 0.3059], ["Si", 0.625, 0.625, 0.3059], ["Si", 0.875, 0.875, 0.3059], ["Si", 0.0, 0.0, 0.2622], ["Si", 0.25, 0.25, 0.2622], ["Si", 0.0, 0.5, 0.2622], ["Si", 0.25, 0.75, 0.2622], ["Si", 0.5, 0.0, 0.2622], ["Si", 0.75, 0.25, 0.2622], ["Si", 0.5, 0.5, 0.2622], ["Si", 0.75, 0.75, 0.2622], ["Si", 0.125, 0.375, 0.2185], ["Si", 0.375, 0.125, 0.2185], ["Si", 0.125, 0.875, 0.2185], ["Si", 0.375, 0.625, 0.2185], ["Si", 0.625, 0.375, 0.2185], ["Si", 0.875, 0.125, 0.2185], ["Si", 0.625, 0.875, 0.2185], ["Si", 0.875, 0.625, 0.2185], ["Si", 0.0, 0.25, 0.1748], ["Si", 0.25, 0.0, 0.1748], ["Si", 0.0, 0.75, 0.1748], ["Si", 0.25, 0.5, 0.1748], ["Si", 0.5, 0.25, 0.1748], ["Si", 0.75, 0.0, 0.1748], ["Si", 0.5, 0.75, 0.1748], ["Si", 0.75, 0.5, 0.1748], ["Si", 0.125, 0.125, 0.1311], ["Si", 0.375, 0.375, 0.1311], ["Si", 0.125, 0.625, 0.1311], ["Si", 0.375, 0.875, 0.1311], ["Si", 0.625, 0.125, 0.1311], ["Si", 0.875, 0.375, 0.1311], ["Si", 0.625, 0.625, 0.1311], ["Si", 0.875, 0.875, 0.1311], ["Si", 0.0002, 0.0059, 0.0847], ["Si", 0.2488, 0.2474, 0.0856], ["Si", 0.0017, 0.4961, 0.0839], ["Si", 0.2457, 0.7472, 0.0875], ["Si", 0.5018, 0.003, 0.09], ["Si", 0.7518, 0.2538, 0.0855], ["Si", 0.4976, 0.4998, 0.0884], ["Si", 0.7553, 0.7475, 0.0892], ["Si", 0.1172, 0.3598, 0.0386], ["Si", 0.386, 0.1228, 0.0433], ["Si", 0.131, 0.8766, 0.0419], ["Si", 0.3624, 0.613, 0.0449], ["Si", 0.6296, 0.3887, 0.043], ["Si", 0.8757, 0.1355, 0.0386], ["Si", 0.6313, 0.8802, 0.0503], ["Si", 0.8721, 0.6276, 0.0407], ["Si", 0.9725, 0.2649, 0.9826], ["Si", 0.3037, 0.9584, 0.004], ["Si", 0.9741, 0.7812, 0.0013], ["Si", 0.273, 0.4585, 0.9986], ["Si", 0.4958, 0.2707, 0.0024], ["Si", 0.7611, 0.9842, 0.0021], ["Si", 0.4988, 0.7508, 0.0161], ["Si", 0.7032, 0.5549, 0.9982], ["O", 0.0264, 0.765, 0.838], ["O", 0.3469, 0.6235, 0.641], ["O", 0.7448, 0.2982, 0.7072], ["O", 0.721, 0.7119, 0.4794], ["O", 0.7984, 0.7831, 0.6936], ["O", 0.9745, 0.2315, 0.5444], ["Ta", 0.698, 0.4333, 0.6061], ["O", 0.5822, 0.8306, 0.6517], ["O", 0.6844, 0.5373, 0.7375], ["O", 0.5435, 0.6174, 0.8998], ["Ta", 0.2732, 0.4774, 0.8146], ["O", 0.7752, 0.0647, 0.7602], ["O", 0.1167, 0.615, 0.4575], ["O", 0.056, 0.696, 0.5871], ["O", 0.8333, 0.1015, 0.8927], ["O", 0.0143, 0.7311, 0.9533], ["O", 0.2404, 0.9798, 0.5433], ["O", 0.2639, 0.0046, 0.9554], ["O", 0.7318, 0.5203, 0.9476], ["Ta", 0.9782, 0.8171, 0.6852], ["O", 0.9511, 0.4535, 0.4724], ["O", 0.0717, 0.1548, 0.8213], ["O", 0.4852, 0.9379, 0.569], ["O", 0.6722, 0.5822, 0.646], ["Zr", 0.0105, 0.1397, 0.8869], ["O", 0.1997, 0.2264, 0.685], ["O", 0.5977, 0.6619, 0.9897], ["Ta", 0.6923, 0.5346, 0.8882], ["O", 0.8239, 0.2647, 0.9588], ["Ta", 0.6925, 0.953, 0.8939], ["O", 0.86, 0.4518, 0.6277], ["Ta", 0.7991, 0.4047, 0.7514], ["O", 0.9131, 0.535, 0.7715], ["O", 0.547, 0.993, 0.787], ["Zr", 0.1344, 0.3752, 0.7114], ["O", 0.2351, 0.1054, 0.8762], ["O", 0.2361, 0.0101, 0.634], ["O", 0.9629, 0.8793, 0.6316], ["O", 0.1611, 0.7961, 0.6638], ["O", 0.4087, 0.854, 0.9921], ["Ta", 0.644, 0.7014, 0.6866], ["O", 0.2934, 0.0552, 0.7872], ["O", 0.2234, 0.3636, 0.859], ["O", 0.6952, 0.0215, 0.9539], ["O", 0.485, 0.6504, 0.7133], ["O", 0.3365, 0.8284, 0.7432], ["Zr", 0.6205, 0.6269, 0.5222], ["O", 0.5384, 0.5037, 0.5802], ["Ta", 0.2358, 0.195, 0.8192], ["Ta", 0.6284, 0.8998, 0.5972], ["Ta", 0.7371, 0.9042, 0.7763], ["O", 0.3567, 0.3545, 0.6301], ["O", 0.2262, 0.532, 0.7197], ["Ta", 0.3924, 0.9119, 0.7897], ["O", 0.8782, 0.8735, 0.4521], ["O", 0.0177, 0.0243, 0.5736], ["O", 0.3033, 0.7809, 0.9158], ["O", 0.2204, 0.3304, 0.776], ["Ta", 0.0975, 0.4332, 0.9115], ["O", 0.4407, 0.951, 0.4775], ["Ta", 0.3685, 0.865, 0.5252], ["Ta", 0.5566, 0.6156, 0.7766], ["Zr", 0.1343, 0.1272, 0.527], ["Ta", 0.0026, 0.6799, 0.7848], ["O", 0.8236, 0.8435, 0.9068], ["O", 0.7346, 0.9127, 0.8343], ["O", 0.2202, 0.2074, 0.5819], ["Ta", 0.2345, 0.9427, 0.901], ["O", 0.476, 0.7472, 0.8134], ["O", 0.7697, 0.2811, 0.484], ["O", 0.374, 0.3754, 0.4498], ["Ta", 0.8857, 0.1341, 0.5884], ["Zr", 0.5793, 0.1855, 0.8039], ["Zr", 0.2827, 0.691, 0.6987], ["O", 0.7082, 0.0809, 0.6767], ["Ta", 0.286, 0.1735, 0.6351], ["O", 0.6188, 0.1122, 0.8716], ["O", 0.7232, 0.3186, 0.7941], ["O", 0.2714, 0.5114, 0.5547], ["O", 0.4663, 0.723, 0.5279], ["O", 0.6031, 0.3344, 0.6431], ["O", 0.2554, 0.7663, 0.5663], ["O", 0.3265, 0.8841, 0.8472], ["O", 0.3859, 0.3634, 0.9889], ["O", 0.0563, 0.5823, 0.8905], ["O", 0.9692, 0.6415, 0.6671], ["O", 0.7702, 0.2823, 0.5798], ["Ta", 0.0044, 0.5425, 0.6195], ["O", 0.9286, 0.1701, 0.6438], ["O", 0.0172, 0.4963, 0.556], ["O", 0.0855, 0.742, 0.738], ["O", 0.5355, 0.2094, 0.7401], ["O", 0.23, 0.4829, 0.9486], ["O", 0.6144, 0.1177, 0.454], ["O", 0.688, 0.3585, 0.8844], ["O", 0.424, 0.2431, 0.823], ["O", 0.0407, 0.0341, 0.4808], ["O", 0.1131, 0.4422, 0.6484], ["O", 0.1429, 0.5739, 0.801], ["O", 0.7498, 0.0229, 0.5866], ["O", 0.9599, 0.3138, 0.7314], ["Ta", 0.9626, 0.7422, 0.8949], ["O", 0.2502, 0.7679, 0.4865], ["Zr", 0.1364, 0.8841, 0.6015], ["O", 0.7514, 0.5051, 0.5495], ["O", 0.8702, 0.8859, 0.9907], ["O", 0.6455, 0.562, 0.8242], ["O", 0.5468, 0.516, 0.4797], ["O", 0.9673, 0.9809, 0.7112], ["Ta", 0.3761, 0.499, 0.6023], ["Ta", 0.5897, 0.2011, 0.6832], ["Ta", 0.4242, 0.7286, 0.8766], ["O", 0.2162, 0.2247, 0.4817], ["O", 0.6822, 0.7664, 0.5703], ["O", 0.564, 0.2339, 0.9564], ["O", 0.4552, 0.1335, 0.6522], ["O", 0.0664, 0.923, 0.8976], ["O", 0.9954, 0.3178, 0.8807], ["O", 0.9976, 0.4077, 0.9597], ["Ta", 0.7032, 0.2177, 0.9207], ["O", 0.5494, 0.8601, 0.8931], ["O", 0.0497, 0.175, 0.9489], ["O", 0.8737, 0.8011, 0.7744], ["O", 0.6322, 0.7764, 0.7523], ["Zr", 0.1509, 0.6327, 0.535], ["Zr", 0.8755, 0.3803, 0.5233], ["Zr", 0.8757, 0.1365, 0.7061], ["O", 0.4226, 0.5073, 0.7825], ["O", 0.3317, 0.5911, 0.857], ["O", 0.8329, 0.6269, 0.8766]]}, "definitions": "The barrier for holes is the channel's valence edge less the insulator's, and that for electrons is the insulator's conduction edge less the channel's. By our own rule, the glass's valence edge passes over one filled level for every 20 anions, which in oxides usually puts it 0.2 to 0.7 eV under the highest, and with nitrogen can put it further. Its conduction edge passes over up to as many empty levels that are spread over fewer than ten atoms.", "run_times": ["r²SCAN and HSE06 on the channel's crystal in our DFT code (8 atoms): 26 s on 16 vCPUs (Intel Xeon).", "melt, quench and vibrations of the glass with PET-MAD, 6 runs (97 atoms): 1,960 to 2,048 s each on 4 vCPUs (AMD EPYC).", "r²SCAN relaxation of the glass in our DFT code, 6 runs (97 atoms): 258 to 1,275 s each on 16 vCPUs (AMD EPYC, Intel Xeon).", "levels of the glass in our DFT code, once with HSE06 and twice with dielectric-dependent PBE0, 6 runs (97 atoms): 197 to 772 s each on 16 vCPUs (AMD EPYC, Intel Xeon).", "melt and quench of the insulator on the channel with PET-MAD, 10 runs (218 atoms): 701 to 1,344 s each on 16 vCPUs (AMD EPYC, Intel Xeon).", "r²SCAN relaxation of the stack in our DFT code, 10 runs (218 atoms): 162 to 527 s each on 16 vCPUs (AMD EPYC, Intel Xeon)."]}